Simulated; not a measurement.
{"formula": "Sr2Cu2SeSF2", "space_group": "P4mm", "property": "Raman spectrum", "method": {"name": "harmonic modes at Γ, from force constants, Born charges and Raman tensors by perturbation theory in r²SCAN, with Placzek's formula for a powder's areas at 532 nm and 300 K, off resonance", "program": "The DFT code, with our own scripts for the modes, their symmetries and their areas", "known_error": "In our tests on 40 insulators, half of 110 measured Raman lines were met within 1.4%, and nine in ten within 7%; the line of largest area was the one that is measured strongest in 8 of 10 crystals (whose spectra we took from memory), and no efficiency was set against a measured one."}, "notes": ["Strongest means of largest area. Widths aren't calculated, and a narrow line may stand taller.", "Only a few kinds of bond are examined in naming a mode's motion, so it may also stretch others.", "Copper's filled 3d levels lie too high in r²SCAN, which often makes the gap far too narrow, so the electrons' response may be several times too large.", "Stability away from Γ wasn't calculated.", "The remaining notes are on the crystal's structure and ground state.", "r²SCAN puts Cu's and Ag's filled d levels too high, so such a compound's gap is typically 0.6 to 1.1 eV too narrow, and can close."], "caution": "Some of these results are doubtful; see the notes after them.", "structure": {"cell": {"a": 3.991, "c": 8.773}, "sites": [["Sr", "1a", 0, 0, 0], ["Sr", "1b", 0.5, 0.5, 0.3293], ["Cu", "2c", 0.5, 0, 0.6815], ["Se", "1a", 0, 0, 0.5036], ["S", "1b", 0.5, 0.5, 0.8316], ["F", "2c", 0.5, 0, 0.164]], "relaxed_in": "r²SCAN", "starting_structure": "a calculated one from the Open Quantum Materials Database"}, "values": {"lines_allowed_by_symmetry": 14, "strongest_line_cm-1": 96, "strongest_line_percent_of_area": 43, "strongest_line_efficiency_1e-9_per_cm_per_sr": 630, "total_efficiency_1e-9_per_cm_per_sr": 1500, "lines": [{"frequency_cm-1": 56, "symmetry": "E", "area_percent_of_strongest": 54, "kinetic_energy_and_motion": "Cu 78%"}, {"frequency_cm-1": 71, "symmetry": "E", "area_percent_of_strongest": 1, "kinetic_energy_and_motion": "Cu 61%, Sr 31%"}, {"frequency_cm-1": 96, "symmetry": "B1", "area_percent_of_strongest": 100, "kinetic_energy_and_motion": "Cu 100%"}, {"frequency_cm-1": 107, "symmetry": "A1", "area_percent_of_strongest": 1, "kinetic_energy_and_motion": "Sr 48%, Cu 36%"}, {"frequency_cm-1": 108, "symmetry": "E", "area_percent_of_strongest": 2, "kinetic_energy_and_motion": "Sr 70%, Se 16%"}, {"frequency_cm-1": 131, "symmetry": "E", "area_percent_of_strongest": "<1", "kinetic_energy_and_motion": "Se 46%, Sr 35%"}, {"frequency_cm-1": 143, "symmetry": "A1", "area_percent_of_strongest": "<1", "kinetic_energy_and_motion": "Se 54%, Cu 32%"}, {"frequency_cm-1": 179, "symmetry": "A1", "area_percent_of_strongest": 8, "kinetic_energy_and_motion": "Sr 84%"}, {"frequency_cm-1": 206, "symmetry": "E", "area_percent_of_strongest": 4, "kinetic_energy_and_motion": "S 73%; stretches Cu–S"}, {"frequency_cm-1": 237, "symmetry": "B1", "area_percent_of_strongest": 27, "kinetic_energy_and_motion": "F 100%; stretches Sr–F"}, {"frequency_cm-1": 238, "symmetry": "A1", "area_percent_of_strongest": 25, "kinetic_energy_and_motion": "S 62%, Se 18%; stretches Cu–S"}, {"frequency_cm-1": 238, "symmetry": "E", "area_percent_of_strongest": 6, "kinetic_energy_and_motion": "F 82%, Sr 17%; stretches Sr–F"}, {"frequency_cm-1": 312, "symmetry": "A1", "area_percent_of_strongest": "<1", "kinetic_energy_and_motion": "F 78%; stretches Sr–F"}, {"frequency_cm-1": 317, "symmetry": "E", "area_percent_of_strongest": 2, "kinetic_energy_and_motion": "F 97%; stretches Sr–F"}], "optical_modes_by_where_symmetry_allows_them": {"Raman": "2B1", "Raman and infrared": "5A1 + 7E"}, "mean_electronic_permittivity": 5.11}, "ground_state": {"method": "r²SCAN", "program": "dft", "energy_above_hull_meV_per_atom": 2, "magnetic_order": "none"}, "notes_on_the_results": {"notes": ["In the vibration at 96 cm⁻¹, with the largest move of an atom taken as 0.1 Å, the first-order changes of length include −0.06 to +0.06 Å for Cu–S (2.39 Å long) and −0.06 to +0.06 Å for Cu–Se (2.53 Å long).", "With a least direct gap of only 1.89 eV in r²SCAN, the Raman strengths are rough, and in our test a gap of 1.2 eV gave ZnO the wrong strongest line. They grow fast as a gap narrows, so any error in the gap shows in them, and a laser of 2.33 eV that is near the real gap, or above it, gives other strengths, by resonance.", "Polar modes are given at their transverse frequencies, with only the Raman area that is scattered within about 15 cm⁻¹ of those. Their longitudinal and oblique waves scatter at other frequencies, up to 391 cm⁻¹, and are left out of the lines, the total and the shares."]}, "run_times": {"this_property": ["r²SCAN DFPT Γ-point phonons, permittivity and Born charges with their ground state (8 atoms, 100 k-points, further k-points of its own for the field's response): 32 s on 16 vCPUs (AMD EPYC).", "r²SCAN DFPT Raman tensors and χ⁽²⁾ with their ground state (8 atoms, 108 k-points, 500-point k-mesh for the density and further k-points of its own for the field's response): 4.5 min on 16 vCPUs (Intel Xeon).", "Together these used 80 vCPU-minutes."]}}